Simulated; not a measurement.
{"formula": "In2Te5", "space_group": "Cc", "property": "lattice thermal conductivity", "of": {"temperature_K": 300}, "method": {"name": "the phonons' Boltzmann equation with three-phonon, four-phonon and isotope scattering, and wave-like tunnelling between branches, on forces from r²SCAN+rVV10", "program": "The DFT code, phono3py 4.13 and FourPhonon 1.3, with our own scripts for the force constants", "known_error": "In our test of r²SCAN+rVV10 near 300 K on 14 crystals of layers or chains, and none of molecules, it was typically a factor of 1.4 from the measured value, and mostly too high."}, "notes": ["The conductivity is a mean over directions, for the perfect lattice as it is at 0 K, whether or not that survives to this temperature.", "The force constants were fitted to the forces in 142 randomly displaced supercells, with Born charges found by perturbation theory with r²SCAN.", "Across weak bonds the value is the least sure: in three layered crystals, other random supercells moved it by 11 to 24%, and the ratio of the best direction to the worst by up to 37%.", "The strongest bonds set the cubic forces' share, which says little of a loosely held atom.", "The carriers' medians are weighted by the heat that each mode carries, and that of the free path needn't be the product of the other two. These medians follow whichever modes still carry the heat, so more scattering can raise them.", "The carriers' speed along a direction is only its part that way, and the figures that name no direction are of the mean.", "Branches are counted from the lowest at each wavevector.", "The phonons' mesh has 450 wavevectors, and a listed mode's share of the heat is that of all its equivalent wavevectors together. The modes nearest Γ also stand for the longer waves that the mesh misses, so their shares, and those of the lowest frequencies, depend on the mesh.", "Tunnelling between branches is in the conductivity, and is left out of the shares of the heat and of the medians.", "The grains' walls are taken to scatter every phonon. The values by axis within one grain have the bulk crystal's tunnelling.", "An element's sites are numbered in the order in which the structure lists them.", "Wavevectors q are in the reciprocal axes of the conventional cell.", "The values leave out spin–orbit coupling.", "The remaining notes are on the crystal's structure and ground state.", "Without spin–orbit coupling, a narrow gap in r²SCAN+rVV10 of a compound of Sb, Te, Hg or Tl can be too wide as well as too narrow."], "structure": {"cell": {"a": 4.333, "b": 16.617, "c": 13.64, "beta": 91.17}, "sites": [["In", "4a", 0, 0.0026, 0], ["In", "4a", 0.0111, 0.3845, 0.1692], ["Te", "4a", 0.0116, 0.0102, 0.7115], ["Te", "4a", 0.024, 0.3065, 0.5897], ["Te", "4a", 0.4674, 0.3408, 0.4366], ["Te", "4a", 0.4879, 0.2701, 0.7404], ["Te", "4a", 0.4957, 0.1026, 0.458]], "relaxed_in": "r²SCAN+rVV10", "starting_structure": "a calculated one from the Materials Project"}, "values": {"conductivity_W_per_m_K": 1.4, "conductivity_by_axis_W_per_m_K": {"a": 2.9, "b": 0.79, "c": 0.49}, "isotopically_pure_conductivity_W_per_m_K": 1.4, "conductivity_in_100_nm_grains_W_per_m_K": 1.1, "conductivity_by_axis_within_one_100_nm_grain_W_per_m_K": {"a": 2.3, "b": 0.54, "c": 0.33}, "frequency_below_which_heat_is_carried_in_100_nm_grains_cm-1": {"50%": 32, "90%": 71}, "percent_of_heat_by_the_lowest_three_branches_in_100_nm_grains": 43, "lattice_thermal_diffusivity_mm2_per_s": 1.2, "isochoric_heat_capacity_MJ_per_m3_K": 1.15, "heat_carriers": {"median_free_path_nm": 20, "median_speed_km_per_s": 1.2, "median_lifetime_ps": 19, "percent_of_heat_capacity_that_carries_half_the_heat": 2.5}, "heat_carriers_along_the_best_direction": {"median_speed_km_per_s": 1.0, "median_lifetime_ps": 13, "percent_of_heat_capacity_that_carries_half_the_heat": 3.5}, "heat_carriers_along_the_worst_direction": {"median_speed_km_per_s": 0.8, "median_lifetime_ps": 36, "percent_of_heat_capacity_that_carries_half_the_heat": 0.26}, "frequency_below_which_heat_is_carried_cm-1": {"50%": 26, "90%": 66}, "percent_of_heat_by_frequency_cm-1": {"0 to 10": 8, "10 to 20": 26, "20 to 30": 23, "30 to 40": 14, "40 to 50": 8, "50 to 60": 8, "60 to 70": 5, "70 to 80": 3, "80 to 90": 1, "over 90": 5}, "percent_of_heat_by_branch": {"1": 18, "2": 19, "3": 15, "4": 7, "5": 6, "6": 3, "7 to 42": 32}, "modes_that_carry_the_most_heat": [{"branch": 3, "at": "q = (1/15, 0, 0)", "equivalent_wavevectors": 2, "frequency_cm-1": 15, "speed_km_per_s": 2.8, "lifetime_ps": 68, "percent_of_heat": 2.5}, {"branch": 2, "at": "q = (0, 1/3, 0)", "equivalent_wavevectors": 2, "frequency_cm-1": 9, "speed_km_per_s": 1.3, "lifetime_ps": 130, "percent_of_heat": 1.7}, {"branch": 1, "at": "q = (1/15, 0, 0)", "equivalent_wavevectors": 2, "frequency_cm-1": 7, "speed_km_per_s": 1.3, "lifetime_ps": 180, "percent_of_heat": 1.6}, {"branch": 3, "at": "q = (0, 0, 1/5)", "equivalent_wavevectors": 2, "frequency_cm-1": 10, "speed_km_per_s": 2.1, "lifetime_ps": 79, "percent_of_heat": 1.6}, {"branch": 3, "at": "q = (1/15, 1/3, 0)", "equivalent_wavevectors": 4, "frequency_cm-1": 21, "speed_km_per_s": 2.3, "lifetime_ps": 28, "percent_of_heat": 1.5}, {"branch": 3, "at": "q = (0, 1/3, 0)", "equivalent_wavevectors": 2, "frequency_cm-1": 15, "speed_km_per_s": 2.2, "lifetime_ps": 40, "percent_of_heat": 1.3}, {"branch": 3, "at": "q = (1/15, 0, −1/5)", "equivalent_wavevectors": 2, "frequency_cm-1": 17, "speed_km_per_s": 2.5, "lifetime_ps": 47, "percent_of_heat": 1.3}, {"branch": 2, "at": "q = (0, 1/3, 1/5)", "equivalent_wavevectors": 4, "frequency_cm-1": 11, "speed_km_per_s": 1.2, "lifetime_ps": 66, "percent_of_heat": 1.1}], "heat_capacity_weighted_anharmonic_linewidth_percent_of_frequency": 2.0, "cubic_forces_at_classical_thermal_displacements_percent_of_harmonic": 20, "four_phonon_percent_of_heat_carrying_phonons_scattering": 11, "tunnelling_percent_of_conductivity": 5}, "measured": ["Measured on In2Te5 (C2/c): thermal conductivity 0.916 W/(m K) (in the basal plane, 300 K, less the electrons' part, PPMS two-probe thermal transport).", "Measured on In2Te5 (C2/c): thermal conductivity 0.411 W/(m K) (along c, 300 K, less the electrons' part, PPMS two-probe thermal transport)."], "ground_state": {"method": "r²SCAN+rVV10", "program": "dft", "energy_above_hull_meV_per_atom": 0, "magnetic_order": "none"}, "notes_on_the_results": {"notes": ["The conductivity would be 15% higher without four-phonon scattering, and 6% lower in the relaxation-time approximation.", "Our own correction for the longest sound waves, which phono3py's mesh samples poorly, gives 9% of the conductivity.", "Tunnelling isn't calculated again for the mean values without four-phonon scattering, with one isotope of each element and in grains, but is held at 0.07 W/(m K).", "By the fitted force constants, the lowest optical mode at Γ is 18 cm⁻¹, moving the atoms mostly along a, with 65% of its kinetic energy on Te (19% on Te1 and 18% on Te5) and 35% on In (18% on In2 and 17% on In1); and the lowest mode of the waves that double the cell, at q = (0, 0, 1/2), is 12 cm⁻¹, with 69% of its kinetic energy on Te (16% on Te5 and 16% on Te1) and 31% on In (15% on In1 and 15% on In2). Under 40 cm⁻¹ the fit can be off by tens of cm⁻¹, and can hide a weak instability.", "A separate calculation of its harmonic spectrum, by frozen waves, found no imaginary mode at its own wavevectors."]}, "run_times": {"this_property": ["Drawing of randomly displaced supercells: 2 s on 4 vCPUs (AMD EPYC).", "r²SCAN+rVV10 single point, 146 runs: from 12 s (70 atoms, 2 k-points) to 2.5 min (70 atoms, 12 k-points) on 16 vCPUs, summing to 1.9 h.", "r²SCAN DFPT permittivity and Born charges with their ground state (14 atoms, 81 k-points, 300-point k-mesh for the density and further k-points of its own for the field's response): 7.0 min on 16 vCPUs (AMD EPYC).", "phono3py and FourPhonon, phonon Boltzmann transport with three-phonon scattering and randomly sampled four-phonon processes, after a fit of force constants to given forces (14 atoms, 450 three-phonon q-points): 8.7 min on 16 vCPUs (AMD EPYC).", "Together these used 35 vCPU-hours."]}}